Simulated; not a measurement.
{"formula": "SrAg2SnSe4", "space_group": "I222", "property": "spin–orbit splittings at the band edges", "method": {"name": "r²SCAN with spin–orbit coupling", "program": "dft", "known_error": "In our tests on 11 semiconductors with no atom heavier than tellurium, r²SCAN's split-off energies were typically 5% under the measured ones (in Carrier and Wei, arXiv:cond-mat/0403409), while its gaps are usually too narrow, and its spin splittings have had only one test against measurement (Sakano et al., arXiv:1205.3005)."}, "notes": ["The bands, and so the gap, were made self-consistent with spin–orbit coupling, with no atom moved.", "Coordinates of k are in the reciprocal axes of the conventional cell.", "The remaining notes are on the crystal's structure and ground state.", "r²SCAN+rVV10 puts Cu's and Ag's filled d levels too high, so such a compound's gap is typically 0.6 to 1.1 eV too narrow, and can close."], "caution": "Some of these results are doubtful; see the notes after them.", "structure": {"cell": {"a": 7.175, "b": 7.374, "c": 8.004}, "sites": [["Ag", "4i", 0, 0, 0.316], ["Sr", "2b", 0.5, 0, 0], ["Sn", "2d", 0, 0.5, 0], ["Se", "8k", 0.2046, 0.2999, 0.1806]], "relaxed_in": "r²SCAN+rVV10", "starting_structure": "a calculated one, made by putting other elements into a structure from the Materials Project or the Crystallography Open Database and relaxing it with the learned potential PET-OMat"}, "values": {"r²SCAN_gap_without_the_coupling_eV": 0.2, "r²SCAN_gap_with_the_coupling_eV": 0.2, "valence_top_at": "zone-boundary point k = (0, 0, 1)", "conduction_bottom_at": "Γ", "valence_spin_splitting_meV": 0, "valence_spin_splitting_coefficient_α_eV_Å": 0.06, "conduction_spin_splitting_meV": 0, "conduction_spin_splitting_coefficient_α_eV_Å": 0.06}, "ground_state": {"method": "r²SCAN+rVV10", "program": "dft", "energy_above_hull_meV_per_atom": 10, "magnetic_order": "none"}, "notes_on_the_results": {"notes": ["r²SCAN's gap with the coupling, 0.20 eV, is well under HSE06's with spin–orbit coupling, 0.61, which can make the spin splittings many times too large.", "Without the coupling, neither edge is a threefold level that lies clear of the other bands, so no split-off energy is given.", "Spins at the valence edge: the band's two branches lie within 1 meV of each other. Near the zone-boundary point k = (0, 0, 1) they part by 2αk, with a linear coefficient α of 0.06 eV Å along [0 0 1] and under 0.05 across it. The spins point towards the point or away from it, in a radial pattern, one way where k lies along [1 0 0] and the other way where it lies across that. Their component along any one axis makes up at most 57% of their squared length, with each direction of k weighted by its splitting squared. Rashba's pattern makes up 0% of the spins' squared length, with the same weights.", "Spins at the conduction edge: the band's two branches lie within 1 meV of each other. Near Γ they part by 2αk, with a linear coefficient α of 0.06 eV Å along [1 0 0] and next to nothing across it. The spins keep mostly to one axis, along [1 0 0]. Their component along it makes up 91% of their squared length, with each direction of k weighted by its splitting squared. Rashba's pattern makes up 0% of the spins' squared length, with the same weights."]}, "run_times": {"this_property": ["r²SCAN single point, 2 runs (8 atoms): 11 s (45 k-points) and 24 s (192 k-points) on 4 vCPUs (AMD EPYC).", "r²SCAN single point with band energies, 2 runs (8 atoms, 108 k-points): 13 s (bands at 8 k-points) and 43 s (bands at 95 k-points) on 4 vCPUs (AMD EPYC).", "r²SCAN+SOC single point with band energies (8 atoms, 4×4×4 k-mesh, with a search for the band edges over many further k-points): 38 s on 16 vCPUs (AMD EPYC).", "Together these used 16 vCPU-minutes."]}}